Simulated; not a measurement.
{"material": "amorphous Nb₀.₉Sc₀.₁O₂.₄ on 4H-SiC", "family": "amorphous insulators on GaN and silicon carbide", "design": {"channel": "4H-SiC", "host": "Nb", "guest": "Sc", "share": 0.1, "nitrogen": 0}, "what": "one periodic stack of amorphous Nb₀.₉Sc₀.₁O₂.₄ and 4H-SiC(0001), with two interfaces", "formula": "Nb25Sc3C120H24O79Si120", "method": "Quenched from the melt with the learned potential PET-MAD, and partly relaxed in r²SCAN with the channel's inner planes held. The barriers use this stack's line-up, HSE06 edges for the channel, and dielectric-dependent PBE0 edges for the vibrating glass. The channel is two mirrored halves, whose backs are capped with hydrogen and face each other across a gap.", "check_against_measurements": {"summary": "Barriers for holes were compared with 18 photoemission values from three groups, mostly of simple oxides on GaN. A change of insulator within one group's values was 0.63 eV off, against 1.03 eV for predicting no change, but among the metal oxides alone it was hardly better than predicting no change. Barriers for electrons failed the same check (1.6 eV off, no better than no change), and oxynitrides, the interface's own dipole and the other properties are unchecked.", "properties": {"barrier for holes": {"bar": "missed, with an error in a change of 0.63 eV, where 0.5 was allowed and predicting no change gives 1.03", "least_change_taken_as_resolved": "0.65 eV"}}, "failed": {"barrier for electrons": "an error in a change of 1.63 eV, against a bar of 0.50 and 1.60 for predicting no change"}}, "known_limit": "Against 12 measured cases on GaN and SiC, ten of this method's conduction edges were within about 0.8 eV, as often high as low. MgO's was about 3 eV too low, and that of an oxide of Al and Ti 1.5 eV too high. So a change in the barrier for electrons between insulators was no better than predicting none.", "caveats": ["By our own rule, a cell is partly crystallised if its cations' strongest Bragg peak is over half a perfect crystal's. Glassy ones have 0.15 to 0.4 of it, and some lie between.", "The hybrid's gaps of these glasses can miss those of real films by about 2 eV either way. Silica's is 9.9 eV against a measured 8.9 (Afanas'ev and Stesmans, 2000), and MgO's barriers on GaN are 2.3 eV for holes and 0.1 for electrons, against a measured 1.2 and 2.8 (Supardan and colleagues, 2019)."], "quench_ps": 13.8, "partly_crystallised": false, "strongest_bragg_peak_of_the_cations": 0.223, "barriers_ev": {"electrons": 0.025, "holes": 2.266}, "r2scan_gap_at_one_k_point_ev": 2.035, "largest_force_left_ev_angstrom": 0.649, "structure_from_learned_potential": {"lattice_angstrom": [[9.228, 5.328, 0.0], [-9.228, 5.328, 0.0], [0.0, 0.0, 48.864]], "sites_fractional": [["Si", 0.9971, 0.5036, 0.5616], ["Si", 0.1701, 0.838, 0.5607], ["Si", 0.0025, 0.003, 0.5618], ["Si", 0.1655, 0.3341, 0.5619], ["Si", 0.3388, 0.6715, 0.5617], ["Si", 0.333, 0.171, 0.5605], ["Si", 0.4998, 0.4997, 0.5603], ["Si", 0.6684, 0.8369, 0.5604], ["Si", 0.5059, 0.0036, 0.5614], ["Si", 0.6655, 0.3344, 0.5593], ["Si", 0.8336, 0.6664, 0.5604], ["Si", 0.8336, 0.172, 0.5608], ["C", 0.1689, 0.6691, 0.5493], ["C", 0.3371, 0.0039, 0.5488], ["C", 0.1666, 0.1687, 0.5476], ["C", 0.3333, 0.5024, 0.5489], ["C", 0.5018, 0.8363, 0.5477], ["C", 0.4996, 0.3345, 0.547], ["C", 0.6675, 0.6689, 0.5483], ["C", 0.8355, 0.0039, 0.5487], ["C", 0.6672, 0.1687, 0.5472], ["C", 0.8325, 0.5011, 0.5472], ["C", 0.0013, 0.8348, 0.5485], ["C", 0.0009, 0.3381, 0.5487], ["Si", 0.1671, 0.6668, 0.5099], ["Si", 0.3341, 0.0008, 0.5097], ["Si", 0.1665, 0.167, 0.5095], ["Si", 0.333, 0.5003, 0.5098], ["Si", 0.5001, 0.8338, 0.5093], ["Si", 0.4996, 0.3333, 0.5089], ["Si", 0.6667, 0.667, 0.5094], ["Si", 0.8339, 0.001, 0.5097], ["Si", 0.6665, 0.1667, 0.5091], ["Si", 0.8332, 0.5, 0.509], ["Si", 0.0003, 0.8337, 0.5096], ["Si", 0.0001, 0.3342, 0.5098], ["C", 0.1667, 0.5, 0.4965], ["C", 0.3333, 0.8333, 0.4965], ["C", 0.1667, 1.0, 0.4965], ["C", 0.3333, 0.3333, 0.4965], ["C", 0.5, 0.6667, 0.4965], ["C", 0.5, 0.1667, 0.4965], ["C", 0.6667, 0.5, 0.4965], ["C", 0.8333, 0.8333, 0.4965], ["C", 0.6667, 1.0, 0.4965], ["C", 0.8333, 0.3333, 0.4965], ["C", 0.0, 0.6667, 0.4965], ["C", 0.0, 0.1667, 0.4965], ["Si", 0.1667, 0.5, 0.4578], ["Si", 0.3333, 0.8333, 0.4578], ["Si", 0.1667, 1.0, 0.4578], ["Si", 0.3333, 0.3333, 0.4578], ["Si", 0.5, 0.6667, 0.4578], ["Si", 0.5, 0.1667, 0.4578], ["Si", 0.6667, 0.5, 0.4578], ["Si", 0.8333, 0.8333, 0.4578], ["Si", 0.6667, 1.0, 0.4578], ["Si", 0.8333, 0.3333, 0.4578], ["Si", 0.0, 0.6667, 0.4578], ["Si", 0.0, 0.1667, 0.4578], ["C", 0.1667, 0.6667, 0.4449], ["C", 0.3333, 0.0, 0.4449], ["C", 0.1667, 0.1667, 0.4449], ["C", 0.3333, 0.5, 0.4449], ["C", 0.5, 0.8333, 0.4449], ["C", 0.5, 0.3333, 0.4449], ["C", 0.6667, 0.6667, 0.4449], ["C", 0.8333, 0.0, 0.4449], ["C", 0.6667, 0.1667, 0.4449], ["C", 0.8333, 0.5, 0.4449], ["C", 0.0, 0.8333, 0.4449], ["C", 0.0, 0.3333, 0.4449], ["Si", 0.1667, 0.6667, 0.4062], ["Si", 0.3333, 0.0, 0.4062], ["Si", 0.1667, 0.1667, 0.4062], ["Si", 0.3333, 0.5, 0.4062], ["Si", 0.5, 0.8333, 0.4062], ["Si", 0.5, 0.3333, 0.4062], ["Si", 0.6667, 0.6667, 0.4062], ["Si", 0.8333, 0.0, 0.4062], ["Si", 0.6667, 0.1667, 0.4062], ["Si", 0.8333, 0.5, 0.4062], ["Si", 0.0, 0.8333, 0.4062], ["Si", 0.0, 0.3333, 0.4062], ["C", 1.0, 0.5, 0.3935], ["C", 0.1667, 0.8333, 0.3935], ["C", 0.0, 0.0, 0.3935], ["C", 0.1667, 0.3333, 0.3935], ["C", 0.3333, 0.6667, 0.3935], ["C", 0.3333, 0.1667, 0.3935], ["C", 0.5, 0.5, 0.3935], ["C", 0.6667, 0.8333, 0.3935], ["C", 0.5, 1.0, 0.3935], ["C", 0.6667, 0.3333, 0.3935], ["C", 0.8333, 0.6667, 0.3935], ["C", 0.8333, 0.1667, 0.3935], ["Si", 1.0, 0.5, 0.3547], ["Si", 0.1667, 0.8333, 0.3547], ["Si", 0.0, 0.0, 0.3547], ["Si", 0.1667, 0.3333, 0.3547], ["Si", 0.3333, 0.6667, 0.3547], ["Si", 0.3333, 0.1667, 0.3547], ["Si", 0.5, 0.5, 0.3547], ["Si", 0.6667, 0.8333, 0.3547], ["Si", 0.5, 1.0, 0.3547], ["Si", 0.6667, 0.3333, 0.3547], ["Si", 0.8333, 0.6667, 0.3547], ["Si", 0.8333, 0.1667, 0.3547], ["C", 0.1667, 0.6667, 0.3418], ["C", 0.3333, 0.0, 0.3418], ["C", 0.1667, 0.1667, 0.3418], ["C", 0.3333, 0.5, 0.3418], ["C", 0.5, 0.8333, 0.3418], ["C", 0.5, 0.3333, 0.3418], ["C", 0.6667, 0.6667, 0.3418], ["C", 0.8333, 0.0, 0.3418], ["C", 0.6667, 0.1667, 0.3418], ["C", 0.8333, 0.5, 0.3418], ["C", 0.0, 0.8333, 0.3418], ["C", 0.0, 0.3333, 0.3418], ["H", 0.1667, 0.6667, 0.3199], ["H", 0.3333, 0.0, 0.3199], ["H", 0.1667, 0.1667, 0.3199], ["H", 0.3333, 0.5, 0.3199], ["H", 0.5, 0.8333, 0.3199], ["H", 0.5, 0.3333, 0.3199], ["H", 0.6667, 0.6667, 0.3199], ["H", 0.8333, 0.0, 0.3199], ["H", 0.6667, 0.1667, 0.3199], ["H", 0.8333, 0.5, 0.3199], ["H", 0.0, 0.8333, 0.3199], ["H", 0.0, 0.3333, 0.3199], ["Si", 0.0028, 0.4996, 1.0], ["Si", 0.1646, 0.8357, 0.9982], ["Si", 0.0001, 0.0007, 0.0005], ["Si", 0.1697, 0.3347, 0.0004], ["Si", 0.3342, 0.6692, 0.9998], ["Si", 0.3351, 0.1712, 0.0012], ["Si", 0.5037, 0.5042, 0.0022], ["Si", 0.6664, 0.8306, 0.9991], ["Si", 0.5054, 0.0059, 0.9984], ["Si", 0.6668, 0.3344, 0.0002], ["Si", 0.8349, 0.6697, 0.0002], ["Si", 0.8331, 0.1666, 0.9997], ["C", 0.1676, 0.6701, 0.0121], ["C", 0.3342, 0.0008, 0.0114], ["C", 0.166, 0.1673, 0.0133], ["C", 0.3347, 0.5029, 0.0134], ["C", 0.5014, 0.8356, 0.0116], ["C", 0.5025, 0.3363, 0.0138], ["C", 0.6691, 0.6689, 0.0139], ["C", 0.8323, 0.9992, 0.0121], ["C", 0.6688, 0.1692, 0.0134], ["C", 0.8356, 0.5016, 0.0121], ["C", 0.0015, 0.8354, 0.0131], ["C", 0.0015, 0.3327, 0.0127], ["Si", 0.1668, 0.6677, 0.0511], ["Si", 0.3334, 0.9996, 0.0508], ["Si", 0.1662, 0.1666, 0.0517], ["Si", 0.3334, 0.5007, 0.0518], ["Si", 0.5004, 0.8339, 0.0509], ["Si", 0.5007, 0.3337, 0.052], ["Si", 0.6673, 0.6674, 0.0519], ["Si", 0.8328, 0.9996, 0.0512], ["Si", 0.667, 0.167, 0.0515], ["Si", 0.8337, 0.5001, 0.0512], ["Si", 0.0005, 0.8337, 0.0515], ["Si", 1.0, 0.333, 0.0514], ["C", 0.1667, 0.5, 0.0643], ["C", 0.3333, 0.8333, 0.0643], ["C", 0.1667, 1.0, 0.0643], ["C", 0.3333, 0.3333, 0.0643], ["C", 0.5, 0.6667, 0.0643], ["C", 0.5, 0.1667, 0.0643], ["C", 0.6667, 0.5, 0.0643], ["C", 0.8333, 0.8333, 0.0643], ["C", 0.6667, 1.0, 0.0643], ["C", 0.8333, 0.3333, 0.0643], ["C", 0.0, 0.6667, 0.0643], ["C", 0.0, 0.1667, 0.0643], ["Si", 0.1667, 0.5, 0.1031], ["Si", 0.3333, 0.8333, 0.1031], ["Si", 0.1667, 1.0, 0.1031], ["Si", 0.3333, 0.3333, 0.1031], ["Si", 0.5, 0.6667, 0.1031], ["Si", 0.5, 0.1667, 0.1031], ["Si", 0.6667, 0.5, 0.1031], ["Si", 0.8333, 0.8333, 0.1031], ["Si", 0.6667, 1.0, 0.1031], ["Si", 0.8333, 0.3333, 0.1031], ["Si", 0.0, 0.6667, 0.1031], ["Si", 0.0, 0.1667, 0.1031], ["C", 0.1667, 0.6667, 0.116], ["C", 0.3333, 0.0, 0.116], ["C", 0.1667, 0.1667, 0.116], ["C", 0.3333, 0.5, 0.116], ["C", 0.5, 0.8333, 0.116], ["C", 0.5, 0.3333, 0.116], ["C", 0.6667, 0.6667, 0.116], ["C", 0.8333, 0.0, 0.116], ["C", 0.6667, 0.1667, 0.116], ["C", 0.8333, 0.5, 0.116], ["C", 0.0, 0.8333, 0.116], ["C", 0.0, 0.3333, 0.116], ["Si", 0.1667, 0.6667, 0.1546], ["Si", 0.3333, 0.0, 0.1546], ["Si", 0.1667, 0.1667, 0.1546], ["Si", 0.3333, 0.5, 0.1546], ["Si", 0.5, 0.8333, 0.1546], ["Si", 0.5, 0.3333, 0.1546], ["Si", 0.6667, 0.6667, 0.1546], ["Si", 0.8333, 0.0, 0.1546], ["Si", 0.6667, 0.1667, 0.1546], ["Si", 0.8333, 0.5, 0.1546], ["Si", 0.0, 0.8333, 0.1546], ["Si", 0.0, 0.3333, 0.1546], ["C", 1.0, 0.5, 0.1674], ["C", 0.1667, 0.8333, 0.1674], ["C", 0.0, 0.0, 0.1674], ["C", 0.1667, 0.3333, 0.1674], ["C", 0.3333, 0.6667, 0.1674], ["C", 0.3333, 0.1667, 0.1674], ["C", 0.5, 0.5, 0.1674], ["C", 0.6667, 0.8333, 0.1674], ["C", 0.5, 1.0, 0.1674], ["C", 0.6667, 0.3333, 0.1674], ["C", 0.8333, 0.6667, 0.1674], ["C", 0.8333, 0.1667, 0.1674], ["Si", 1.0, 0.5, 0.2061], ["Si", 0.1667, 0.8333, 0.2061], ["Si", 0.0, 0.0, 0.2061], ["Si", 0.1667, 0.3333, 0.2061], ["Si", 0.3333, 0.6667, 0.2061], ["Si", 0.3333, 0.1667, 0.2061], ["Si", 0.5, 0.5, 0.2061], ["Si", 0.6667, 0.8333, 0.2061], ["Si", 0.5, 1.0, 0.2061], ["Si", 0.6667, 0.3333, 0.2061], ["Si", 0.8333, 0.6667, 0.2061], ["Si", 0.8333, 0.1667, 0.2061], ["C", 0.1667, 0.6667, 0.219], ["C", 0.3333, 0.0, 0.219], ["C", 0.1667, 0.1667, 0.219], ["C", 0.3333, 0.5, 0.219], ["C", 0.5, 0.8333, 0.219], ["C", 0.5, 0.3333, 0.219], ["C", 0.6667, 0.6667, 0.219], ["C", 0.8333, 0.0, 0.219], ["C", 0.6667, 0.1667, 0.219], ["C", 0.8333, 0.5, 0.219], ["C", 0.0, 0.8333, 0.219], ["C", 0.0, 0.3333, 0.219], ["H", 0.1667, 0.6667, 0.2409], ["H", 0.3333, 0.0, 0.2409], ["H", 0.1667, 0.1667, 0.2409], ["H", 0.3333, 0.5, 0.2409], ["H", 0.5, 0.8333, 0.2409], ["H", 0.5, 0.3333, 0.2409], ["H", 0.6667, 0.6667, 0.2409], ["H", 0.8333, 0.0, 0.2409], ["H", 0.6667, 0.1667, 0.2409], ["H", 0.8333, 0.5, 0.2409], ["H", 0.0, 0.8333, 0.2409], ["H", 0.0, 0.3333, 0.2409], ["O", 0.8159, 0.3669, 0.6371], ["Nb", 0.5105, 0.5327, 0.8825], ["Nb", 0.7701, 0.4501, 0.7969], ["O", 0.6608, 0.3276, 0.9665], ["Nb", 0.7685, 0.3016, 0.8848], ["O", 0.6586, 0.8357, 0.5941], ["O", 0.1573, 0.1893, 0.7475], ["O", 0.7445, 0.1962, 0.6834], ["O", 0.2555, 0.3161, 0.6938], ["O", 0.8256, 0.1637, 0.9662], ["O", 0.3594, 0.0536, 0.761], ["O", 0.1543, 0.5922, 0.9108], ["O", 0.8343, 0.6551, 0.5938], ["O", 0.9077, 0.4913, 0.7093], ["O", 0.1141, 0.2776, 0.8798], ["Nb", 0.073, 0.0447, 0.8127], ["O", 0.6493, 0.2877, 0.7313], ["Nb", 0.7085, 0.3479, 0.6993], ["O", 0.3223, 0.6607, 0.9657], ["O", 0.9776, 0.1419, 0.6508], ["O", 0.8193, 0.1842, 0.5941], ["Nb", 0.139, 0.6922, 0.8119], ["O", 0.7012, 0.5986, 0.8001], ["Nb", 0.212, 0.8576, 0.6322], ["O", 0.8764, 0.7327, 0.6464], ["O", 0.9785, 0.5165, 0.5946], ["O", 0.6617, 0.8076, 0.9657], ["O", 0.8449, 0.758, 0.9207], ["O", 0.3302, 0.2973, 0.6425], ["Nb", 0.7385, 0.7459, 0.8248], ["O", 0.5291, 0.0292, 0.9657], ["O", 0.9362, 0.5983, 0.8179], ["O", 0.0115, 0.0074, 0.5948], ["O", 0.2569, 0.8985, 0.8113], ["O", 0.0661, 0.6717, 0.6408], ["O", 0.2841, 0.4446, 0.9227], ["Nb", 0.0183, 0.876, 0.9404], ["O", 0.6896, 0.5436, 0.6899], ["O", 0.3782, 0.5753, 0.8718], ["O", 0.2001, 0.6177, 0.8383], ["O", 0.672, 0.0131, 0.6403], ["Nb", 0.2085, 0.1778, 0.882], ["Nb", 0.686, 0.1822, 0.6211], ["O", 0.1576, 0.323, 0.5949], ["Nb", 0.3638, 0.343, 0.9423], ["O", 0.8496, 0.3421, 0.9225], ["Nb", 0.6627, 0.671, 0.9395], ["Nb", 0.3028, 0.1743, 0.6788], ["O", 0.6116, 0.1296, 0.9102], ["O", 0.757, 0.8686, 0.6796], ["O", 0.3739, 0.8497, 0.6414], ["O", 0.4979, 0.4814, 0.5935], ["Sc", 0.1626, 0.984, 0.7454], ["O", 0.5269, 0.0058, 0.595], ["Nb", 0.1769, 0.521, 0.9425], ["Nb", 0.7492, 0.1069, 0.8208], ["O", 0.0999, 0.9921, 0.9113], ["Nb", 0.0294, 0.5756, 0.7409], ["O", 0.1835, 0.851, 0.5947], ["Nb", 0.1196, 0.2826, 0.7216], ["Nb", 0.8249, 0.0712, 0.6739], ["O", 0.0006, 0.9966, 0.9664], ["Nb", 0.5195, 0.8148, 0.6205], ["O", 0.3654, 0.6933, 0.5954], ["O", 0.9327, 0.8559, 0.83], ["O", 0.9474, 0.4139, 0.8688], ["O", 0.3384, 0.1971, 0.9686], ["O", 0.328, 0.2107, 0.9163], ["O", 0.954, 0.1274, 0.8138], ["O", 0.7314, 0.1379, 0.8563], ["O", 0.5198, 0.1867, 0.6339], ["O", 0.1881, 0.3466, 0.9668], ["O", 0.8345, 0.6831, 0.9672], ["Nb", 0.6907, 0.195, 0.9438], ["O", 0.8166, 0.3013, 0.807], ["O", 0.3337, 0.1845, 0.5942], ["O", 0.6598, 0.4958, 0.6365], ["O", 0.138, 0.6163, 0.7777], ["O", 0.1022, 0.7669, 0.7351], ["O", 0.2791, 0.1654, 0.8064], ["O", 0.55, 0.4702, 0.9217], ["O", 0.5627, 0.0516, 0.8069], ["Sc", 0.1281, 0.1675, 0.6193], ["O", 0.511, 0.5112, 0.9684], ["O", 0.6794, 0.3976, 0.8777], ["O", 0.6606, 0.6463, 0.8576], ["O", 0.1522, 0.0607, 0.852], ["O", 0.5718, 0.3009, 0.7969], ["O", 0.0425, 0.9493, 0.7798], ["O", 0.3933, 0.3353, 0.8705], ["O", 0.1211, 0.4546, 0.7324], ["O", 0.5495, 0.6956, 0.6439], ["O", 0.1443, 0.8372, 0.9643], ["Nb", 0.4878, 0.3398, 0.6193], ["O", 0.0233, 0.496, 0.9667], ["O", 0.9395, 0.1418, 0.7074], ["Sc", 0.1553, 0.4948, 0.8734], ["Nb", 0.7082, 0.6754, 0.6638], ["O", 0.5826, 0.7085, 0.9103], ["O", 0.8552, 0.5041, 0.7629], ["O", 0.6904, 0.8879, 0.8174], ["O", 0.2014, 0.0413, 0.7052], ["Nb", 0.8755, 0.5599, 0.6227], ["Nb", 0.4103, 0.0984, 0.7963], ["O", 0.2066, 0.0155, 0.6489], ["O", 0.6563, 0.3286, 0.593], ["O", 0.4915, 0.2464, 0.6859]]}, "structure_after_r2scan": {"lattice_angstrom": [[9.228, 5.328, 0.0], [-9.228, 5.328, 0.0], [0.0, 0.0, 48.864]], "sites_fractional": [["Si", 0.9952, 0.4998, 0.5612], ["Si", 0.1682, 0.8347, 0.5606], ["Si", 0.0006, 0.0002, 0.5616], ["Si", 0.1638, 0.3314, 0.5618], ["Si", 0.3368, 0.6679, 0.5613], ["Si", 0.331, 0.1673, 0.56], ["Si", 0.4977, 0.4957, 0.5605], ["Si", 0.6668, 0.8337, 0.5602], ["Si", 0.5037, 0.0004, 0.561], ["Si", 0.6643, 0.332, 0.5595], ["Si", 0.8318, 0.6633, 0.5604], ["Si", 0.8316, 0.1688, 0.5607], ["C", 0.1671, 0.6661, 0.5493], ["C", 0.3351, 0.0006, 0.5486], ["C", 0.165, 0.1662, 0.5476], ["C", 0.332, 0.4993, 0.5488], ["C", 0.5003, 0.8334, 0.5475], ["C", 0.4986, 0.3318, 0.547], ["C", 0.6656, 0.6655, 0.5485], ["C", 0.8337, 0.0011, 0.5487], ["C", 0.6658, 0.1666, 0.5473], ["C", 0.8309, 0.4986, 0.5471], ["C", 0.9996, 0.8322, 0.5487], ["C", 0.9992, 0.3349, 0.5486], ["Si", 0.1667, 0.6662, 0.5098], ["Si", 0.3339, 0.0002, 0.5095], ["Si", 0.1662, 0.1666, 0.5094], ["Si", 0.3329, 0.4997, 0.5097], ["Si", 0.4999, 0.8334, 0.5092], ["Si", 0.4996, 0.333, 0.5089], ["Si", 0.6663, 0.6662, 0.5095], ["Si", 0.8336, 0.0005, 0.5096], ["Si", 0.6663, 0.1665, 0.509], ["Si", 0.8329, 0.4995, 0.509], ["Si", 1.0, 0.8332, 0.5096], ["Si", 0.9998, 0.3336, 0.5097], ["C", 0.1667, 0.5, 0.4965], ["C", 0.3333, 0.8333, 0.4965], ["C", 0.1667, 1.0, 0.4965], ["C", 0.3333, 0.3333, 0.4965], ["C", 0.5, 0.6667, 0.4965], ["C", 0.5, 0.1667, 0.4965], ["C", 0.6667, 0.5, 0.4965], ["C", 0.8333, 0.8333, 0.4965], ["C", 0.6667, 1.0, 0.4965], ["C", 0.8333, 0.3333, 0.4965], ["C", 0.0, 0.6667, 0.4965], ["C", 0.0, 0.1667, 0.4965], ["Si", 0.1667, 0.5, 0.4578], ["Si", 0.3333, 0.8333, 0.4578], ["Si", 0.1667, 1.0, 0.4578], ["Si", 0.3333, 0.3333, 0.4578], ["Si", 0.5, 0.6667, 0.4578], ["Si", 0.5, 0.1667, 0.4578], ["Si", 0.6667, 0.5, 0.4578], ["Si", 0.8333, 0.8333, 0.4578], ["Si", 0.6667, 1.0, 0.4578], ["Si", 0.8333, 0.3333, 0.4578], ["Si", 0.0, 0.6667, 0.4578], ["Si", 0.0, 0.1667, 0.4578], ["C", 0.1667, 0.6667, 0.4449], ["C", 0.3333, 0.0, 0.4449], ["C", 0.1667, 0.1667, 0.4449], ["C", 0.3333, 0.5, 0.4449], ["C", 0.5, 0.8333, 0.4449], ["C", 0.5, 0.3333, 0.4449], ["C", 0.6667, 0.6667, 0.4449], ["C", 0.8333, 0.0, 0.4449], ["C", 0.6667, 0.1667, 0.4449], ["C", 0.8333, 0.5, 0.4449], ["C", 0.0, 0.8333, 0.4449], ["C", 0.0, 0.3333, 0.4449], ["Si", 0.1667, 0.6667, 0.4062], ["Si", 0.3333, 0.0, 0.4062], ["Si", 0.1667, 0.1667, 0.4062], ["Si", 0.3333, 0.5, 0.4062], ["Si", 0.5, 0.8333, 0.4062], ["Si", 0.5, 0.3333, 0.4062], ["Si", 0.6667, 0.6667, 0.4062], ["Si", 0.8333, 0.0, 0.4062], ["Si", 0.6667, 0.1667, 0.4062], ["Si", 0.8333, 0.5, 0.4062], ["Si", 0.0, 0.8333, 0.4062], ["Si", 0.0, 0.3333, 0.4062], ["C", 1.0, 0.5, 0.3935], ["C", 0.1667, 0.8333, 0.3935], ["C", 0.0, 0.0, 0.3935], ["C", 0.1667, 0.3333, 0.3935], ["C", 0.3333, 0.6667, 0.3935], ["C", 0.3333, 0.1667, 0.3935], ["C", 0.5, 0.5, 0.3935], ["C", 0.6667, 0.8333, 0.3935], ["C", 0.5, 1.0, 0.3935], ["C", 0.6667, 0.3333, 0.3935], ["C", 0.8333, 0.6667, 0.3935], ["C", 0.8333, 0.1667, 0.3935], ["Si", 1.0, 0.5, 0.3547], ["Si", 0.1667, 0.8333, 0.3547], ["Si", 0.0, 0.0, 0.3547], ["Si", 0.1667, 0.3333, 0.3547], ["Si", 0.3333, 0.6667, 0.3547], ["Si", 0.3333, 0.1667, 0.3547], ["Si", 0.5, 0.5, 0.3547], ["Si", 0.6667, 0.8333, 0.3547], ["Si", 0.5, 1.0, 0.3547], ["Si", 0.6667, 0.3333, 0.3547], ["Si", 0.8333, 0.6667, 0.3547], ["Si", 0.8333, 0.1667, 0.3547], ["C", 0.1667, 0.6667, 0.3418], ["C", 0.3333, 0.0, 0.3418], ["C", 0.1667, 0.1667, 0.3418], ["C", 0.3333, 0.5, 0.3418], ["C", 0.5, 0.8333, 0.3418], ["C", 0.5, 0.3333, 0.3418], ["C", 0.6667, 0.6667, 0.3418], ["C", 0.8333, 0.0, 0.3418], ["C", 0.6667, 0.1667, 0.3418], ["C", 0.8333, 0.5, 0.3418], ["C", 0.0, 0.8333, 0.3418], ["C", 0.0, 0.3333, 0.3418], ["H", 0.1667, 0.6667, 0.3199], ["H", 0.3333, 0.0, 0.3199], ["H", 0.1667, 0.1667, 0.3199], ["H", 0.3333, 0.5, 0.3199], ["H", 0.5, 0.8333, 0.3199], ["H", 0.5, 0.3333, 0.3199], ["H", 0.6667, 0.6667, 0.3199], ["H", 0.8333, 0.0, 0.3199], ["H", 0.6667, 0.1667, 0.3199], ["H", 0.8333, 0.5, 0.3199], ["H", 0.0, 0.8333, 0.3199], ["H", 0.0, 0.3333, 0.3199], ["Si", 0.0013, 0.4991, 0.9996], ["Si", 0.1634, 0.8345, 0.9992], ["Si", 0.9987, 0.0013, 0.0014], ["Si", 0.1631, 0.3312, 0.0012], ["Si", 0.3331, 0.667, 0.9997], ["Si", 0.3323, 0.1713, 0.001], ["Si", 0.5035, 0.5039, 0.0018], ["Si", 0.6658, 0.8317, 0.0001], ["Si", 0.5, 0.0027, 0.9989], ["Si", 0.6586, 0.3302, 0.9987], ["Si", 0.8343, 0.6697, 0.0001], ["Si", 0.831, 0.1679, 0.0001], ["C", 0.1664, 0.6687, 0.0121], ["C", 0.332, 0.0012, 0.0116], ["C", 0.1643, 0.1664, 0.0137], ["C", 0.3328, 0.5004, 0.0128], ["C", 0.4991, 0.8343, 0.0118], ["C", 0.4994, 0.3353, 0.0138], ["C", 0.6686, 0.6688, 0.014], ["C", 0.8314, 0.001, 0.0124], ["C", 0.6652, 0.168, 0.0129], ["C", 0.8316, 0.4986, 0.0108], ["C", 0.9998, 0.8348, 0.0135], ["C", 0.9975, 0.3325, 0.0133], ["Si", 0.1666, 0.6672, 0.0511], ["Si", 0.333, 0.9999, 0.051], ["Si", 0.1661, 0.1665, 0.052], ["Si", 0.3333, 0.5002, 0.0515], ["Si", 0.4997, 0.8334, 0.051], ["Si", 0.5003, 0.3336, 0.0519], ["Si", 0.6672, 0.6671, 0.052], ["Si", 0.8327, 0.0001, 0.0514], ["Si", 0.6663, 0.167, 0.0513], ["Si", 0.8327, 0.4992, 0.0507], ["Si", 0.0, 0.8334, 0.0517], ["Si", 0.999, 0.333, 0.0516], ["C", 0.1667, 0.5, 0.0643], ["C", 0.3333, 0.8333, 0.0643], ["C", 0.1667, 1.0, 0.0643], ["C", 0.3333, 0.3333, 0.0643], ["C", 0.5, 0.6667, 0.0643], ["C", 0.5, 0.1667, 0.0643], ["C", 0.6667, 0.5, 0.0643], ["C", 0.8333, 0.8333, 0.0643], ["C", 0.6667, 1.0, 0.0643], ["C", 0.8333, 0.3333, 0.0643], ["C", 0.0, 0.6667, 0.0643], ["C", 0.0, 0.1667, 0.0643], ["Si", 0.1667, 0.5, 0.1031], ["Si", 0.3333, 0.8333, 0.1031], ["Si", 0.1667, 1.0, 0.1031], ["Si", 0.3333, 0.3333, 0.1031], ["Si", 0.5, 0.6667, 0.1031], ["Si", 0.5, 0.1667, 0.1031], ["Si", 0.6667, 0.5, 0.1031], ["Si", 0.8333, 0.8333, 0.1031], ["Si", 0.6667, 1.0, 0.1031], ["Si", 0.8333, 0.3333, 0.1031], ["Si", 0.0, 0.6667, 0.1031], ["Si", 0.0, 0.1667, 0.1031], ["C", 0.1667, 0.6667, 0.116], ["C", 0.3333, 0.0, 0.116], ["C", 0.1667, 0.1667, 0.116], ["C", 0.3333, 0.5, 0.116], ["C", 0.5, 0.8333, 0.116], ["C", 0.5, 0.3333, 0.116], ["C", 0.6667, 0.6667, 0.116], ["C", 0.8333, 0.0, 0.116], ["C", 0.6667, 0.1667, 0.116], ["C", 0.8333, 0.5, 0.116], ["C", 0.0, 0.8333, 0.116], ["C", 0.0, 0.3333, 0.116], ["Si", 0.1667, 0.6667, 0.1546], ["Si", 0.3333, 0.0, 0.1546], ["Si", 0.1667, 0.1667, 0.1546], ["Si", 0.3333, 0.5, 0.1546], ["Si", 0.5, 0.8333, 0.1546], ["Si", 0.5, 0.3333, 0.1546], ["Si", 0.6667, 0.6667, 0.1546], ["Si", 0.8333, 0.0, 0.1546], ["Si", 0.6667, 0.1667, 0.1546], ["Si", 0.8333, 0.5, 0.1546], ["Si", 0.0, 0.8333, 0.1546], ["Si", 0.0, 0.3333, 0.1546], ["C", 1.0, 0.5, 0.1674], ["C", 0.1667, 0.8333, 0.1674], ["C", 0.0, 0.0, 0.1674], ["C", 0.1667, 0.3333, 0.1674], ["C", 0.3333, 0.6667, 0.1674], ["C", 0.3333, 0.1667, 0.1674], ["C", 0.5, 0.5, 0.1674], ["C", 0.6667, 0.8333, 0.1674], ["C", 0.5, 1.0, 0.1674], ["C", 0.6667, 0.3333, 0.1674], ["C", 0.8333, 0.6667, 0.1674], ["C", 0.8333, 0.1667, 0.1674], ["Si", 1.0, 0.5, 0.2061], ["Si", 0.1667, 0.8333, 0.2061], ["Si", 0.0, 0.0, 0.2061], ["Si", 0.1667, 0.3333, 0.2061], ["Si", 0.3333, 0.6667, 0.2061], ["Si", 0.3333, 0.1667, 0.2061], ["Si", 0.5, 0.5, 0.2061], ["Si", 0.6667, 0.8333, 0.2061], ["Si", 0.5, 1.0, 0.2061], ["Si", 0.6667, 0.3333, 0.2061], ["Si", 0.8333, 0.6667, 0.2061], ["Si", 0.8333, 0.1667, 0.2061], ["C", 0.1667, 0.6667, 0.219], ["C", 0.3333, 0.0, 0.219], ["C", 0.1667, 0.1667, 0.219], ["C", 0.3333, 0.5, 0.219], ["C", 0.5, 0.8333, 0.219], ["C", 0.5, 0.3333, 0.219], ["C", 0.6667, 0.6667, 0.219], ["C", 0.8333, 0.0, 0.219], ["C", 0.6667, 0.1667, 0.219], ["C", 0.8333, 0.5, 0.219], ["C", 0.0, 0.8333, 0.219], ["C", 0.0, 0.3333, 0.219], ["H", 0.1667, 0.6667, 0.2409], ["H", 0.3333, 0.0, 0.2409], ["H", 0.1667, 0.1667, 0.2409], ["H", 0.3333, 0.5, 0.2409], ["H", 0.5, 0.8333, 0.2409], ["H", 0.5, 0.3333, 0.2409], ["H", 0.6667, 0.6667, 0.2409], ["H", 0.8333, 0.0, 0.2409], ["H", 0.6667, 0.1667, 0.2409], ["H", 0.8333, 0.5, 0.2409], ["H", 0.0, 0.8333, 0.2409], ["H", 0.0, 0.3333, 0.2409], ["O", 0.8085, 0.3521, 0.6371], ["Nb", 0.4786, 0.5418, 0.888], ["Nb", 0.7534, 0.3923, 0.8005], ["O", 0.6277, 0.308, 0.9654], ["Nb", 0.7399, 0.24, 0.8833], ["O", 0.6572, 0.8302, 0.5939], ["O", 0.1294, 0.1382, 0.7485], ["O", 0.7303, 0.1742, 0.6825], ["O", 0.2255, 0.2723, 0.6952], ["O", 0.8231, 0.17, 0.9661], ["O", 0.3438, 0.9897, 0.7637], ["O", 0.1262, 0.5044, 0.912], ["O", 0.8313, 0.6483, 0.594], ["O", 0.8892, 0.4578, 0.7109], ["O", 0.0958, 0.2294, 0.8854], ["Nb", 0.0691, 0.9936, 0.8164], ["O", 0.6282, 0.2553, 0.7306], ["Nb", 0.6923, 0.3217, 0.6991], ["O", 0.3255, 0.6537, 0.9656], ["O", 0.9662, 0.1236, 0.6517], ["O", 0.8164, 0.1765, 0.5941], ["Nb", 0.1259, 0.637, 0.8135], ["O", 0.6867, 0.5387, 0.8074], ["Nb", 0.2046, 0.8388, 0.632], ["O", 0.8682, 0.7114, 0.6476], ["O", 0.9734, 0.5055, 0.5944], ["O", 0.6676, 0.8158, 0.9668], ["O", 0.8503, 0.7877, 0.9211], ["O", 0.3201, 0.2788, 0.6429], ["Nb", 0.7329, 0.6993, 0.8292], ["O", 0.5135, 0.0165, 0.9657], ["O", 0.9272, 0.5476, 0.8204], ["O", 0.0082, 0.0045, 0.5947], ["O", 0.247, 0.8465, 0.8159], ["O", 0.0575, 0.654, 0.6398], ["O", 0.325, 0.4217, 0.9256], ["Nb", 0.0227, 0.8807, 0.9429], ["O", 0.6793, 0.5219, 0.6903], ["O", 0.3495, 0.5881, 0.8772], ["O", 0.1791, 0.5377, 0.8355], ["O", 0.6633, 0.9971, 0.6398], ["Nb", 0.221, 0.1615, 0.8854], ["Nb", 0.6784, 0.1679, 0.6208], ["O", 0.1549, 0.3199, 0.5948], ["Nb", 0.4287, 0.3357, 0.94], ["O", 0.7664, 0.3288, 0.9197], ["Nb", 0.6722, 0.6819, 0.9407], ["Nb", 0.2883, 0.1431, 0.68], ["O", 0.6403, 0.065, 0.9114], ["O", 0.7425, 0.8468, 0.6786], ["O", 0.3678, 0.8337, 0.641], ["O", 0.4912, 0.4722, 0.5937], ["Sc", 0.1515, 0.9414, 0.7478], ["O", 0.5241, 0.0016, 0.5946], ["Nb", 0.1793, 0.4914, 0.9462], ["Nb", 0.7459, 0.0523, 0.821], ["O", 0.128, 0.0011, 0.9152], ["Nb", 0.007, 0.5333, 0.7429], ["O", 0.1814, 0.8452, 0.5946], ["Nb", 0.0939, 0.2391, 0.7236], ["Nb", 0.81, 0.0479, 0.6738], ["O", 0.0011, 0.0013, 0.9673], ["Nb", 0.5158, 0.8003, 0.6203], ["O", 0.3619, 0.6849, 0.5951], ["O", 0.93, 0.8115, 0.8354], ["O", 0.9228, 0.3613, 0.8695], ["O", 0.3289, 0.1956, 0.9682], ["O", 0.3867, 0.2009, 0.9138], ["O", 0.955, 0.0801, 0.8157], ["O", 0.7292, 0.0718, 0.8565], ["O", 0.5133, 0.1748, 0.633], ["O", 0.1535, 0.3289, 0.9677], ["O", 0.8419, 0.6892, 0.9668], ["Nb", 0.6749, 0.1649, 0.9435], ["O", 0.8085, 0.2485, 0.8087], ["O", 0.3301, 0.1774, 0.5937], ["O", 0.6503, 0.481, 0.6364], ["O", 0.1263, 0.5802, 0.778], ["O", 0.0751, 0.7247, 0.7371], ["O", 0.2738, 0.1123, 0.8081], ["O", 0.5991, 0.4919, 0.9206], ["O", 0.5568, 0.9971, 0.8078], ["Sc", 0.1186, 0.1643, 0.6193], ["O", 0.5243, 0.5154, 0.9683], ["O", 0.6278, 0.2866, 0.8657], ["O", 0.6362, 0.6323, 0.8624], ["O", 0.165, 0.0449, 0.8557], ["O", 0.5615, 0.2415, 0.7981], ["O", 0.0355, 0.8996, 0.7831], ["O", 0.3791, 0.3489, 0.8733], ["O", 0.0955, 0.4097, 0.7348], ["O", 0.5415, 0.6775, 0.643], ["O", 0.1446, 0.8355, 0.9654], ["Nb", 0.4757, 0.326, 0.6192], ["O", 0.0272, 0.4965, 0.9662], ["O", 0.9146, 0.1071, 0.7085], ["Sc", 0.1285, 0.4296, 0.8734], ["Nb", 0.6979, 0.6527, 0.664], ["O", 0.5611, 0.7073, 0.9152], ["O", 0.8363, 0.4507, 0.7658], ["O", 0.6913, 0.8355, 0.8157], ["O", 0.2111, 0.0132, 0.7075], ["Nb", 0.8646, 0.5428, 0.6218], ["Nb", 0.3977, 0.0355, 0.7989], ["O", 0.1963, 0.9923, 0.6502], ["O", 0.6573, 0.3271, 0.5934], ["O", 0.4804, 0.2292, 0.6847]]}, "definitions": "The barrier for holes is the channel's valence edge less the insulator's, and that for electrons is the insulator's conduction edge less the channel's. By our own rule, the glass's valence edge passes over one filled level for every 20 anions, which in oxides usually puts it 0.2 to 0.7 eV under the highest, and with nitrogen can put it further. Its conduction edge passes over up to as many empty levels that are spread over fewer than ten atoms.", "run_times": ["r²SCAN and HSE06 on the channel's crystal (8 atoms): 8 s on 16 vCPUs (Intel Xeon).", "melt, quench and vibrations of the glass with PET-MAD, 6 runs (102 atoms): 826 to 1,678 s each on 4 vCPUs (AMD EPYC, Intel Xeon).", "r²SCAN relaxation of the glass in the DFT code, 6 runs (102 atoms): 285 to 1,384 s each on 16 vCPUs (AMD EPYC, Intel Xeon).", "levels of the glass in the DFT code, once with HSE06 and twice with dielectric-dependent PBE0, 6 runs (102 atoms): 397 to 755 s each on 16 vCPUs (AMD EPYC, Intel Xeon).", "melt and quench of the insulator on the channel with PET-MAD, 10 runs (275 atoms): 909 to 4,362 s each on 16 vCPUs (AMD EPYC, Intel Xeon).", "r²SCAN relaxation of the stack in the DFT code, 10 runs (371 atoms): 316 to 991 s each on 16 vCPUs (Intel Xeon)."]}